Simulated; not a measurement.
{"formula": "Zn3BeSe4", "space_group": "I-42m", "property": "point defect", "of": {"defect": "Al on Be's site"}, "method": {"name": "HSE06 supercell at one k-point, with the atoms held where r²SCAN left them after a search in PBEsol, and corrected for its size", "program": "VASP 6.6.1, with our DFT code for the band gap and the permittivities, and pydefect 0.10.1 for the correction"}, "notes": ["Charges from +1 to −1 were calculated, in a supercell of 48 atoms whose images lie 10.4 Å apart. There, at one mean-value k-point, away from Γ, VASP relaxed twelve defect structures with PBEsol, and then, with r²SCAN, the best at each charge that the defect held. A relaxation stops, often at its first step in the second functional, once it is predicted to gain under 4 meV more in the first or 8 meV in the second, and that gain is counted. One that runs out of steps may have up to 50 meV left. The size correction (after Kumagai and Oba) uses a static permittivity of 9.0 to 9.1 by axis.", "Only the nearest neighbours are listed, so longer bonds may be left out.", "The remaining notes are on the crystal's structure and ground state.", "The gap in r²SCAN is typically 20 to 30% too narrow, by our tests."], "caution": "Some of these results are doubtful; see the notes after them.", "values": {"host_band_gap_eV": 2.98, "stable_charges": [1, 0], "transition_levels": [{"charges": "+1/0", "above_valence_band_eV": 2.95, "below_conduction_band_eV": 0.03, "kind": "shallow donor"}]}, "structure": {"cell": {"a": 5.542, "c": 11.049}, "sites": [["Zn", "2a", 0, 0, 0], ["Zn", "4d", 0, 0.5, 0.25], ["Be", "2b", 0, 0, 0.5], ["Se", "8i", 0.2342, 0.2342, 0.3815]], "relaxed_in": "r²SCAN", "starting_structure": "a calculated one from the Alexandria database"}, "ground_state": {"method": "r²SCAN", "program": "our DFT code", "energy_above_hull_meV_per_atom": 10, "magnetic_order": "none"}, "notes_on_the_results": {"notes": ["VASP then ran HSE06 on three of the defect's structures and on the perfect cell, with the atoms held. Those are the states that were stable in r²SCAN or might become so, and the hybrid hasn't tested any other charge. The valence-band top is the perfect cell's highest level, moved by r²SCAN's step from its k-point to the true top, and the gap of 3.0 eV is HSE06's by our DFT code.", "As the Fermi level rises through the gap, the defect's charge goes from +1 to 0. (+1/0) is shallow: no deeper state of its electron was found, and a hydrogen-like model with a calculated band mass of 0.17 free-electron masses binds it by roughly 0.028 eV. No negative state was found to be stable in the gap (though the crossing (+1/−1) lies only 0.20 eV inside the conduction band).", "Counting from the valence-band top, the study from r²SCAN's energies, in the same gap, has (+1/0) shallow, about 0.028 eV from the conduction-band bottom by a hydrogen-like model.", "At a charge of +1, it has 4 Se at 2.37 Å, where Be had 4 Se at 2.25 Å.", "A shallow level's depth isn't the hybrid's own, since the model takes its mass and permittivity from the study in r²SCAN. HSE06 often makes so wide a gap too narrow, by a few tenths of an eV or, in the widest, by over 2 eV, so levels may lie further from one edge or both than is given, and one just inside the true gap may be missed."], "on_the_method": {"known_error": "Twenty donors' levels were 0.13 eV from measured ones on average, but the eight deeper than 0.1 eV were 0.3 off and the worst 1.2."}}, "run_times": {"this_property": ["Our DFT code, r²SCAN single point (8 atoms, 75 k-points): 7 s on 4 vCPUs (AMD EPYC).", "Our DFT code, HSE06 single point (8 atoms, 75 k-points): 23 s on 16 vCPUs (AMD EPYC).", "Our DFT code, r²SCAN single point with band energies (8 atoms, 147 k-points, bands at 4 k-points): 8 s on 4 vCPUs (AMD EPYC).", "Our DFT code, r²SCAN DFPT Γ-point phonons, permittivity and Born charges with their ground state (8 atoms, 5×5×5 k-mesh, further k-points of its own for the field's response): 26 s on 16 vCPUs (AMD EPYC).", "pydefect, finite-size charge corrections, 14 runs: 2 to 3 s each on 4 vCPUs (AMD EPYC), summing to 31 s.", "Its runs, timed or not, include those on the perfect crystal, and the semilocal search for the defect's structures."]}}